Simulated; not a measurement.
{"formula": "Sb2S3", "space_group": "Pnma", "property": "a dopant's or impurity's charge states, levels and formation energy", "of": {"defect": "Al on Sb's site", "site": ["Sb", "4c", 0.3524, 0.25, 0.9652]}, "series": ["Guests on Sb's site in Sb2S3 (Pnma)", "Al on Sb's site in different crystals"], "results": {"r²SCAN+rVV10": {"method": {"name": "r²SCAN+rVV10 supercell at one k-point, searched from several starting structures in PBEsol, corrected for its size, and set against HSE06's band edges, with the energies of the states that are stable or nearly so from a larger supercell of 120 atoms at four k-points", "program": "VASP 6.6.1 for the supercells and the alignment of the band edges, and our DFT code for the host's permittivities, gap in HSE06 and competing phases, with our own scripts for the search, the relaxations and the size correction", "known_error": "As it's run here, against 16 measured levels of s and p elements on a site (12 in Si or Ge), this method was 0.09 eV off on average, or 7% of the gap (34% at worst), where guessing mid-gap is 31% off. That passed our mark. It gave no value for 2 more. The tests of the method as it's run here weren't blind: the calculation, and our rules for which values count, were refined after results on those cases had been seen, though nothing was fitted to them. Formation energies were checked only for 8 interstitial 3d metals in Si, and were 0.43 eV (16%) from measured ones on average, and mostly too low.", "formation_energies": "They are VASP's, all lowered by 0.01 eV, which is our DFT code's difference from it on single points at a charge of 0, each with its own elements. That is because VASP's PAW files here are lighter."}, "values": {"host_band_gap_in_HSE06_eV": 1.83, "stable_charges": [0, -2], "further_charges_may_be_stable": true, "transition_levels": [{"charges": "0/-2", "above_valence_band_eV": 1.53, "below_conduction_band_eV": 0.3}], "formation_energy_with_fermi_level_at_valence_band_top_eV": {"0": -1.73, "-1": -0.01, "-2": 1.33}, "formation_energy_with_fermi_level_in_mid_gap_eV": -1.73, "growth_for_these_energies": {"chemical_potentials_from_elements_at_0_K_eV": {"Al": 0.0, "Sb": 0.0}}, "capture_of_a_carrier": {"check_of_the_relaxation_energy": {"method": "r²SCAN+rVV10 in VASP, on its own structures, corrected for each cell's size", "in_the_first_supercell_at_one_k_point_eV": 0.61, "in_120_atoms_with_four_k_points_eV": 0.7}, "charge_before": -2, "captures": "hole", "zero_phonon_line_eV": 1.34, "relaxation_energy_eV": 0.61, "mean_phonon_energy_meV": 13, "huang_rhys_factor": 45.1, "classical_barrier_to_nonradiative_capture_eV": 0.22, "emission_peak_if_radiative_eV": 0.74, "emission_width_at_300_K_eV": 0.42}}, "bader_charges": {"method": "Bader's partition of r²SCAN+rVV10's density in our DFT code, on VASP's structures and spins, in units of e. They are usually much smaller than formal charges.", "by_the_cell's_charge": {"0": {"guest": 2.35, "atom_that_it_replaces": 1.29, "nearest_neighbours": [{"element": "S", "count": 5, "mean_charge": -1.07, "in_the_perfect_crystal": -0.86}]}, "−2": {"guest": 2.36, "atom_that_it_replaces": 1.29, "nearest_neighbours": [{"element": "S", "count": 6, "mean_charge": -1.05, "in_the_perfect_crystal": -0.86}]}}}, "second_code": {"method": "Our DFT code repeated the stable states in r²SCAN+rVV10 as single points on VASP's structures and spins, with its own PAW files and its own energies of the elements. It then searched each for a lower electronic state, with the spin free and the atoms held. The structures, the band edges, any change in a larger supercell and any hydrogen-like estimate are taken from the first calculation, so those aren't checked.", "levels_above_valence_band": {"(0/−2)": {"VASP_eV": 1.53, "dft_eV": 1.54, "difference_as_percent_of_the_gap": 0.7}}, "formation_energy_from_the_elements_in_mid_gap": {"VASP_eV": -1.72, "dft_eV": -1.73, "difference_as_percent": -0.5}, "search_by_charge": {"0": "It found no state more than 0.05 eV lower.", "−2": "It found no state more than 0.05 eV lower."}}}, "HSE06": {"method": {"name": "HSE06 supercell at one k-point, with the atoms relaxed from where r²SCAN+rVV10 left them after a search in PBEsol, and corrected for its size, with r²SCAN+rVV10's changes of energy in a larger supercell of 120 atoms at four k-points", "program": "Our DFT code, after the semilocal runs in VASP 6.6.1, with our own scripts for the search, the relaxations and the size correction", "known_error": "As it's run here, against 18 measured levels of s and p elements on a site (13 in Si or Ge), this method was 0.08 eV off on average, or 9% of the gap (36% at worst), and mostly too high, where guessing mid-gap is 32% off. That passed our mark. The tests of the method as it's run here weren't blind: the calculation, and our rules for which values count, were refined after results on those cases had been seen, though nothing was fitted to them."}, "values": {"host_band_gap_eV": 1.84, "stable_charges": [0, -2], "further_charges_may_be_stable": true, "transition_levels": [{"charges": "0/-2", "above_valence_band_eV": 1.57, "below_conduction_band_eV": 0.27}]}}, "DD-RSH-CAM": {"method": {"name": "DD-RSH-CAM supercell at one k-point, with the atoms relaxed from where r²SCAN+rVV10 left them after a search in PBEsol, and corrected for its size, with r²SCAN+rVV10's changes of energy in a larger supercell of 120 atoms at four k-points", "program": "Our DFT code, after the semilocal runs in VASP 6.6.1, with our own scripts for the search, the relaxations and the size correction", "known_error": "As it's run here, against 16 measured levels of s and p elements on a site (13 in Si or Ge), this method was 0.10 eV off on average, or 10% of the gap (42% at worst), and mostly too high, where guessing mid-gap is 31% off. That passed our mark. It gave no value for 2 more. The tests of the method as it's run here weren't blind: the calculation, and our rules for which values count, were refined after results on those cases had been seen, though nothing was fitted to them."}, "values": {"host_band_gap_eV": 1.81, "stable_charges": [0, -2], "further_charges_may_be_stable": true, "transition_levels": [{"charges": "0/-2", "above_valence_band_eV": 1.55, "below_conduction_band_eV": 0.26}]}}}, "agreement": "The functionals r²SCAN+rVV10, HSE06 and DD-RSH-CAM agree that this defect can turn negative (an acceptor level), and that it is stable at a charge of 0 and −2. A level counts here however deep it is, and needn't dope the crystal. Further charges may be stable in each. The one level that can be compared is (0/−2): r²SCAN+rVV10, HSE06 and DD-RSH-CAM put it 84%, 85% and 86% of the way up their gaps, and differ by 2% of the gap. These results aren't independent: the hybrids start from r²SCAN+rVV10's structures and spins, or from each other's, and try no other charge, and r²SCAN+rVV10 takes HSE06's band edges.", "formation_energy_from_the_elements_in_mid_gap": {"about": "The guest comes from its element at 0 K, and any atom that it replaces returns to its own, so no compound limits their chemical potentials. The Fermi level is in the middle of HSE06's gap, and each method has its own lowest charge there. The elements have r²SCAN's structures and magnetic orders in each method, but for weak moments and moves worth under 0.05 eV, and any change that r²SCAN found in a larger supercell is added in each. Unless it's noted otherwise, the r²SCAN and rev-vdW-DF2 values are VASP's, shifted by our DFT code's difference from it on single points in r²SCAN. The HSE06 value comes from the same code and supercells as its levels, with no dispersion forces. The rev-vdW-DF2 value comes from single points in VASP on r²SCAN's structures and spins, at each charge within 0.5 eV of the lowest in r²SCAN. HSE06's and rev-vdW-DF2's formation energies haven't been checked against measurements.", "r²SCAN+rVV10": {"program": "VASP, shifted towards our DFT code", "charge": 0, "energy_eV": -1.73}, "HSE06": {"program": "our DFT code", "charge": 0, "energy_eV": -1.88, "by_charge_with_fermi_level_at_valence_band_top_eV": {"0": -1.88, "−2": 1.26}}, "rev-vdW-DF2": {"program": "VASP, shifted towards our DFT code", "charge": 0, "energy_eV": -1.53}, "agreement": {"on_the_sign": "they agree", "spread_eV": 0.35, "spread_as_percent_of_the_mean_size": 20}}, "explaining_quantities": {"about": "These are for the first supercell, and the charges that came out stable, except those whose energy is only an estimate. Each functional relaxes from the last one's structure, and stops once it's predicted to gain under 8 meV more (16 in r²SCAN, after its first step), so distances may be a few hundredths of an Å off its own minimum, or still the last one's. One k-point can split bonds that should be equal, by as much as 6% for a soft centre in a narrow gap, and so a splitting of that size doesn't show a real distortion. A guest's move off its site may be false too. Orbitals are Kohn–Sham ones at the supercell's one k-point, which misses the band edges, and count from that functional's own valence-band top with no correction for the cell's charge, so they aren't transition levels. The nearest atoms needn't all be bonded.", "host_band_edges_on_r²SCAN+rVV10's_structure_with_the_mean_potentials_aligned": {"r²SCAN+rVV10": {"valence_band_top_eV": 0.0, "conduction_band_bottom_eV": 1.45}, "HSE06": {"valence_band_top_eV": -0.23, "conduction_band_bottom_eV": 1.6}}, "host_static_permittivity_in_r²SCAN_principal_values": [11.1, 76.5, 126.2], "r²SCAN+rVV10": {"moments_and_shares": "within VASP's atomic spheres", "nearest_atoms_of_the_replaced_atom_Å": {"S": [2.47, 2.68, 2.68, 2.84, 2.84]}, "by_charge": {"0": {"nearest_atoms_Å": {"S": [2.24, 2.41, 2.41, 2.46, 2.46]}, "guest_off_its_site_Å": 0.64, "largest_move_of_a_host_atom_Å": 0.42, "the_cell's_moment_μB": 0, "highest_filled_orbital": {"eV": -0.17, "percent_on_the_guest": 0}, "lowest_empty_orbital": {"eV": 1.71, "percent_on_the_guest": 0}}, "-2": {"nearest_atoms_Å": {"S": [2.34, 2.36, 2.46, 2.5, 2.51, 2.52]}, "guest_off_its_site_Å": 0.34, "largest_move_of_a_host_atom_Å": 1.35, "the_cell's_moment_μB": 0, "highest_filled_orbital": {"eV": 0.47, "percent_on_the_guest": 0}, "lowest_empty_orbital": {"eV": 1.68, "percent_on_the_guest": 0}}}}, "HSE06": {"moments_and_shares": "Hirshfeld's and Voronoi's, in our DFT code", "nearest_atoms_of_the_replaced_atom_Å": {"S": [2.44, 2.67, 2.67, 2.82, 2.83]}, "by_charge": {"0": {"nearest_atoms_Å": {"S": [2.24, 2.4, 2.4, 2.45, 2.45]}, "guest_off_its_site_Å": 0.65, "largest_move_of_a_host_atom_Å": 0.45, "the_cell's_moment_μB": 0, "highest_filled_orbital": {"eV": -0.22, "percent_on_the_guest": 0}, "lowest_empty_orbital": {"eV": 2.14, "percent_on_the_guest": 1}}, "-2": {"nearest_atoms_Å": {"S": [2.33, 2.34, 2.47, 2.5, 2.5, 2.52]}, "guest_off_its_site_Å": 0.31, "largest_move_of_a_host_atom_Å": 1.39, "the_cell's_moment_μB": 0, "highest_filled_orbital": {"eV": 0.5, "percent_on_the_guest": 1}, "lowest_empty_orbital": {"eV": 2.1, "percent_on_the_guest": 0}}}}, "DD-RSH-CAM": {"moments_and_shares": "Hirshfeld's and Voronoi's, in our DFT code", "nearest_atoms_of_the_replaced_atom_Å": {"S": [2.44, 2.67, 2.67, 2.82, 2.83]}, "by_charge": {"0": {"nearest_atoms_Å": {"S": [2.24, 2.4, 2.4, 2.45, 2.45]}, "guest_off_its_site_Å": 0.65, "largest_move_of_a_host_atom_Å": 0.45, "the_cell's_moment_μB": 0, "highest_filled_orbital": {"eV": -0.23, "percent_on_the_guest": 0}, "lowest_empty_orbital": {"eV": 2.12, "percent_on_the_guest": 1}}, "-2": {"nearest_atoms_Å": {"S": [2.33, 2.34, 2.46, 2.5, 2.5, 2.51]}, "guest_off_its_site_Å": 0.32, "largest_move_of_a_host_atom_Å": 1.39, "the_cell's_moment_μB": 0, "highest_filled_orbital": {"eV": 0.49, "percent_on_the_guest": 1}, "lowest_empty_orbital": {"eV": 2.08, "percent_on_the_guest": 0}}}}}, "structure": {"host": {"relaxed_in": "r²SCAN+rVV10", "relaxed_by": "our DFT code", "cell": {"a": 11.467, "b": 3.841, "c": 11.223}, "sites": [["Sb", "4c", 0.029, 0.25, 0.1735], ["Sb", "4c", 0.3524, 0.25, 0.9652], ["S", "4c", 0.0497, 0.25, 0.6223], ["S", "4c", 0.2047, 0.25, 0.3092], ["S", "4c", 0.3759, 0.25, 0.561]], "starting_structure": "a calculated one from the Materials Project"}, "defect_in_r²SCAN+rVV10": {"supercell_vectors_Å": [[0.0, 0.0, -11.223], [0.0, -11.467, 0.0], [-11.522, 0.0, 0.0]], "the_16_nearest_atoms_from_the_guest_by_charge_Å": {"0": [["S", 0.0, 2.03, -0.96], ["S", -1.68, -1.12, -1.31], ["S", 1.68, -1.11, -1.32], ["S", 1.67, 0.47, 1.74], ["S", -1.67, 0.47, 1.74], ["Sb", -1.89, 2.84, 0.93], ["Sb", 1.9, 2.84, 0.93], ["Sb", 1.89, 0.81, -3.01], ["Sb", -1.92, 0.8, -3.01], ["Sb", -3.73, -0.59, 0.29], ["Sb", 3.73, -0.59, 0.27], ["S", 1.89, -3.16, 1.35], ["S", -1.97, -3.18, 1.35], ["S", 3.86, 1.67, -0.73], ["S", -3.86, 1.67, -0.73], ["S", -0.02, -0.28, -4.29]], "-2": [["S", -0.05, 2.13, -0.97], ["S", 0.81, -2.13, 0.62], ["S", -1.79, -0.83, -1.48], ["S", 1.75, -0.7, -1.65], ["S", -1.76, 0.7, 1.65], ["S", 1.69, 0.84, 1.67], ["Sb", 3.63, -0.28, 0.09], ["Sb", -1.9, 3.06, 0.77], ["Sb", 1.85, 3.17, 0.82], ["Sb", -3.77, -0.34, 0.16], ["Sb", -1.99, 1.17, -3.05], ["Sb", 1.86, 1.28, -3.18], ["S", -2.5, -2.81, 1.17], ["S", -0.08, 0.15, -4.39], ["S", 3.81, 2.02, -0.86], ["Sb", 0.28, -3.74, 2.37]]}}}, "notes": {"on all the methods": ["Charges from 0 to −2 were calculated, in a supercell of 60 atoms whose images lie 11.2 Å apart. There, at one mean-value k-point, away from Γ, VASP relaxed 65 defect structures with PBEsol, and then, with r²SCAN+rVV10, the best at each charge that the defect held. A relaxation stops, often at its first step in the second functional, once it is predicted to gain under 4 meV more in the first or 8 meV in the second (16 after its first step), and that gain is counted. One that runs out of steps may have up to 50 meV left. The size correction (after Kumagai and Oba) uses a static permittivity of 11 to 126 by axis. Of the structures in PBEsol, 36 began from random distortions on the reported site, at charges of 0, −1 and −2, and twelve of these came to no usable end. Where PBEsol left other forms near the best there, the lowest few were relaxed in r²SCAN+rVV10 too. Last, two in PBEsol began from the best structure of a nearby charge. That stage found no clearly lower state that is counted. Since the first supercell's size can decide between close structures, one more of them, at a charge of −2, was relaxed in r²SCAN+rVV10 in a larger one too. No clearly lower state came of that. Each of two sites of Sb had its own search through the charges. The numbers here are for the site Sb2, on which the defect costs least in r²SCAN+rVV10, to within 0.05 eV, at a charge of 0.", "No run was made at a positive charge, since the search stops where PBEsol shows no level of the defect's own for more holes, so such a state isn't ruled out. That near the conduction-band bottom, and at so high a charge, (0/−2) may not lie in the gap at all, given the error of the correction for the cell's size. No sure result came of the search for a distortion that traps a hole at a charge of −2, so a lower state at a charge of −1 may have been missed.", "The levels on the other site are only for information, and are from r²SCAN+rVV10's energies in the first supercell, counted from HSE06's valence-band top. On Sb1 it costs 0.20 eV more in mid-gap, and has (0/−2) unsettled at 1.42 eV. So a lower state on another site may have been missed.", "Only the nearest neighbours are listed, so longer bonds may be left out.", "An element's sites are numbered in the order in which the structure lists them.", "Every value leaves out spin–orbit coupling, which in r²SCAN+rVV10 narrows the host's gap by 0.06 eV (4%).", "The host was relaxed with its symmetry kept. On a coarser k-mesh that both codes took, VASP's gap with the supercell's PAW files differs from our DFT code's in HSE06 by −0.042 eV (−2.3%), and in DD-RSH-CAM by −0.082 eV (−4.5%). The conduction-band bottom is set by our DFT code's gap, so depths below it from VASP's cells would change by as much against VASP's own.", "DD-RSH-CAM's share of exact exchange comes from the electronic permittivity in r²SCAN, and wasn't made self-consistent. Fitted to the screening in the random-phase approximation on r²SCAN's bands, its inverse range is 1.24 Å⁻¹.", "The search can still miss a lower structure. In 91 settled defects of a random sample, twelve further random starting structures at each charge that they held lowered the least energy at some Fermi level by over 0.1 eV in 11, in r²SCAN's first supercell. The median of those falls was 0.4 eV (17% of the gap), and the largest 1.9 eV. Counting unstable charges too, 27 of 424 states fell by over 0.1 eV. This record's values include no such further random structures.", "To scale any error here, 0.1 eV is 5.5% of this crystal's gap in HSE06. The tests and other runs of ours that the methods' notes cite mostly used earlier builds of the programs."], "on r²SCAN+rVV10": ["Aligned by the mean electrostatic potential, HSE06's valence-band top lies 0.23 eV below r²SCAN+rVV10's, and its conduction-band bottom 0.15 eV above r²SCAN+rVV10's, whose gap is 1.45 eV with the supercell's settings. Unless it is said below, a deep level stays put while those edges move, so its depth changes by that edge's shift.", "With r²SCAN+rVV10, VASP also relaxed the states that are stable or nearly so in a larger supercell, of 120 atoms whose images lie 16.0 Å apart, and corrected them likewise. That changed their energies by −0.05 eV at 0, +0.06 eV at −1 and +0.21 eV at −2. In that cell they and the perfect crystal were last relaxed with four k-points in place of one, which by itself changed their energies by up to 0.01 eV. The results include those changes, while the structures and the relaxation that follows a capture are the first cell's. Any other charge takes the change of the nearest one that was repeated. Counting from the valence-band top, the first cell alone gave (0/−2) at 1.40 eV. A still larger cell might move (0/−2) by up to as much again, either way.", "The level (0/−2) takes more than one electron at once (negative U), and there the charge −1 lies 0.18 eV higher.", "At a charge of −2, it has 6 S at 2.34 to 2.52 Å, where Sb had 5 S at 2.47 to 2.84 Å, and lies 0.3 Å off the site, and one S atom has moved 1.3 Å towards the defect's site. At a charge of 0, it has 5 S at 2.24 to 2.46 Å, where Sb had 5 S at 2.47 to 2.84 Å, and lies 0.6 Å off the site.", "At a charge of −2 the defect can capture a hole from the valence-band top, which frees 1.34 eV. The atoms then move, by 8.8 amu^½ Å in mass-weighted distance, and give 0.61 eV to phonons, so the emission peaks at 0.74 eV. Of that relaxation, 0.06 eV is the correction for the cell's size, mostly for the ions' polarisation beyond it. The motion and its forces are only those within the cell. By the forces that set off that motion, the phonons' mean energy is 13 meV, and so the Huang–Rhys factor is 45. That makes the band 0.21 eV wide at half its height in the cold, and 0.42 eV at 300 K. The two states' parabolas cross 0.22 eV up, which is the classical barrier to capture without light. Any error in HSE06's gap passes into these energies. This capture is at the level (−1/−2), 1.34 eV above the valence-band top and 0.48 eV below the conduction-band bottom. That isn't among the levels above, since the state at a charge of −1 misses being stable by 0.18 eV where it comes nearest. In that state, with one unpaired electron and 58% of the atoms' spin on one Sb, it has 6 S at 2.35 to 2.53 Å, where Sb had 5 S at 2.47 to 2.84 Å, and lies 0.4 Å off the site, and one S atom has moved 1.2 Å towards the defect's site. Stiff modes rule the phonons' mean energy, so the Huang–Rhys factor is a lower bound. In our tests of an earlier version of this method in GaN, emission peaks were 0.15 to 0.9 eV too low, or 4 to 26% of its gap.", "The formation energies count from the elements at 0 K, and not from a real growth, since a compound that limits that is held out so that predictions can be checked on it. So they don't tell how readily the defect forms, and may be below zero."], "on HSE06": ["Our DFT code then relaxed the perfect cell and three of the defect's structures in HSE06, on the same lattice but without dispersion forces. The perfect cell's atoms moved by up to 0.03 Å, which gained 0.14 eV, and the defect's structures were given the same moves beforehand. The valence-band top and the gap of 1.84 eV are HSE06's by our DFT code for the crystal's own cell, whose atoms were relaxed likewise, but on a k-mesh and with its symmetry kept. That widened the gap by 0.01 eV.", "At each structure's end our DFT code searched for a lower electronic state, with the net spin free. The atoms were held in that search, so it can miss a state that is lower only once they have moved. For the states that count it found none more than 0.03 eV lower.", "With r²SCAN+rVV10, VASP also relaxed the states that are stable or nearly so in a larger supercell, of 120 atoms whose images lie 16.0 Å apart, and corrected them likewise. That changed their energies by −0.05 eV at 0, +0.06 eV at −1 and +0.21 eV at −2. In that cell they and the perfect crystal were last relaxed with four k-points in place of one, which by itself changed their energies by up to 0.01 eV. HSE06 wasn't run in that cell, and its energies at those charges are given the same changes. A still larger cell might move a level by up to as much again, either way. Any other charge takes the change of the nearest one that was repeated.", "As the Fermi level rises through the gap, the defect's charge goes from 0 to −2. (0/−2) lies 1.57 eV above the valence-band top and 0.27 eV below the conduction-band bottom. It takes more than one electron at once (negative U), and there the charge −1 lies 0.17 eV higher. No positive state was found to be stable in the gap.", "Counting from the valence-band top, the study from r²SCAN+rVV10's energies, in HSE06's gap of 1.83 eV on r²SCAN's structure, has (0/−2) at 1.53 eV.", "At a charge of −2, it has 6 S at 2.33 to 2.52 Å, where Sb had 5 S at 2.43 to 2.83 Å, and lies 0.3 Å off the site, and one S atom has moved 1.4 Å towards the defect's site. At a charge of 0, it has 5 S at 2.24 to 2.45 Å, where Sb had 5 S at 2.43 to 2.83 Å, and lies 0.6 Å off the site.", "The defect's own relaxation in HSE06 gained 0.02 eV at 0, 0.03 eV at −1 and 0.04 eV at −2.", "The following capture's numbers are only for information, and aren't settled, since one of its two states isn't counted as stable. At a charge of −2 the defect can capture a hole from the valence-band top, which frees 1.40 eV. The atoms then move, by 9.8 amu^½ Å in mass-weighted distance, and give 0.74 eV to phonons, so the emission peaks at 0.66 eV. Of that relaxation, 0.05 eV is the correction for the cell's size, mostly for the ions' polarisation beyond it. The motion and its forces are only those within the cell. By the forces that set off that motion, the phonons' mean energy is 14 meV, and so the Huang–Rhys factor is 54. That makes the band 0.24 eV wide at half its height in the cold, and 0.47 eV at 300 K. The two states' parabolas cross 0.15 eV up, which is the classical barrier to capture without light. Any error in HSE06's gap passes into these energies. This capture is at the level (−1/−2), 1.40 eV above the valence-band top and 0.43 eV below the conduction-band bottom. That isn't among the levels above, since the state at a charge of −1 misses being stable by 0.17 eV where it comes nearest. In that state, with one unpaired electron and 58% of the atoms' spin on one Sb, it has 6 S at 2.34 to 2.52 Å, where Sb had 5 S at 2.43 to 2.83 Å, and lies 0.3 Å off the site, and one S atom has moved 1.3 Å towards the defect's site."], "on DD-RSH-CAM": ["Our DFT code then relaxed the perfect cell and three of the defect's structures in DD-RSH-CAM, on the same lattice but without dispersion forces. The perfect cell's atoms moved by up to 0.03 Å, which gained 0.10 eV, and the defect's structures were given the same moves beforehand. The valence-band top and the gap of 1.81 eV are DD-RSH-CAM's by our DFT code for the crystal's own cell, whose atoms were relaxed likewise, but on a k-mesh and with its symmetry kept. That widened the gap by 0.01 eV. DD-RSH-CAM's share of exact exchange falls from 100% at short range to 9% at long range, which is the inverse of the crystal's electronic permittivity, and is half way between at 0.4 Å.", "At each structure's end our DFT code searched for a lower electronic state, with the net spin free. The atoms were held in that search, so it can miss a state that is lower only once they have moved. For the states that count it found none more than 0.03 eV lower.", "With r²SCAN+rVV10, VASP also relaxed the states that are stable or nearly so in a larger supercell, of 120 atoms whose images lie 16.0 Å apart, and corrected them likewise. That changed their energies by −0.05 eV at 0, +0.06 eV at −1 and +0.21 eV at −2. In that cell they and the perfect crystal were last relaxed with four k-points in place of one, which by itself changed their energies by up to 0.01 eV. DD-RSH-CAM wasn't run in that cell, and its energies at those charges are given the same changes. A still larger cell might move a level by up to as much again, either way. Any other charge takes the change of the nearest one that was repeated.", "As the Fermi level rises through the gap, the defect's charge goes from 0 to −2. (0/−2) lies 1.55 eV above the valence-band top and 0.26 eV below the conduction-band bottom. It takes more than one electron at once (negative U), and there the charge −1 lies 0.19 eV higher. No positive state was found to be stable in the gap.", "Counting from the valence-band top, the study from r²SCAN+rVV10's energies, in HSE06's gap of 1.8 eV, has (0/−2) at 1.53 eV. That puts (0/−2) 0.30 eV below HSE06's conduction-band bottom.", "At a charge of −2, it has 6 S at 2.33 to 2.51 Å, where Sb had 5 S at 2.44 to 2.83 Å, and lies 0.3 Å off the site, and one S atom has moved 1.4 Å towards the defect's site. At a charge of 0, it has 5 S at 2.24 to 2.45 Å, where Sb had 5 S at 2.44 to 2.83 Å, and lies 0.7 Å off the site.", "The defect's own relaxation in DD-RSH-CAM gained 0.01 eV at 0, 0.02 eV at −1 and 0.03 eV at −2.", "The following capture's numbers are only for information, and aren't settled, since one of its two states isn't counted as stable. At a charge of −2 the defect can capture a hole from the valence-band top, which frees 1.36 eV. The atoms then move, by 9.4 amu^½ Å in mass-weighted distance, and give 0.67 eV to phonons, so the emission peaks at 0.69 eV. Of that relaxation, 0.05 eV is the correction for the cell's size, mostly for the ions' polarisation beyond it. The motion and its forces are only those within the cell. By the forces that set off that motion, the phonons' mean energy is 14 meV, and so the Huang–Rhys factor is 49. That makes the band 0.23 eV wide at half its height in the cold, and 0.44 eV at 300 K. The two states' parabolas cross 0.18 eV up, which is the classical barrier to capture without light. Any error in DD-RSH-CAM's gap passes into these energies. This capture is at the level (−1/−2), 1.36 eV above the valence-band top and 0.45 eV below the conduction-band bottom. That isn't among the levels above, since the state at a charge of −1 misses being stable by 0.19 eV where it comes nearest. In that state, with one unpaired electron and 56% of the atoms' spin on one Sb, it has 6 S at 2.34 to 2.52 Å, where Sb had 5 S at 2.44 to 2.83 Å, and lies 0.3 Å off the site, and one S atom has moved 1.3 Å towards the defect's site."]}, "run_times": ["HSE06 single point, with a search for lower states, in our DFT code, 2 runs (60 atoms): 141 to 363 s each on 8 vCPUs (AMD EPYC, Intel Xeon).", "HSE06 relaxation, with a search for lower states, in our DFT code, 4 runs (60 atoms): 228 to 796 s each on 8 vCPUs (AMD EPYC, Intel Xeon).", "HSE06 band edges of the host in our DFT code, 2 runs (20 atoms): 21 to 49 s each on 16 vCPUs (AMD EPYC, Intel Xeon).", "HSE06 relaxation of the host's own cell in our DFT code (20 atoms): 162 s on 8 vCPUs (Intel Xeon).", "DD-RSH-CAM single point, with a search for lower states, in our DFT code, 2 runs (60 atoms): 218 to 539 s each on 8 vCPUs (AMD EPYC, Intel Xeon).", "DD-RSH-CAM relaxation, with a search for lower states, in our DFT code, 4 runs (60 atoms): 228 to 1,647 s each on 8 vCPUs (AMD EPYC, Intel Xeon).", "DD-RSH-CAM band edges of the host in our DFT code, 2 runs (20 atoms): 25 to 55 s each on 16 vCPUs (AMD EPYC, Intel Xeon).", "DD-RSH-CAM relaxation of the host's own cell in our DFT code (20 atoms): 129 s on 8 vCPUs (AMD EPYC).", "HSE06 single point of a reference in our DFT code, 2 runs (1 to 2 atoms): 11 to 18 s each on 8 vCPUs (AMD EPYC).", "r²SCAN+rVV10 single point, with a search for lower states, in our DFT code, 3 runs (60 atoms): 73 to 75 s each on 8 vCPUs (AMD EPYC, Intel Xeon).", "r²SCAN+rVV10 single point of a reference in our DFT code, 2 runs (1 to 2 atoms): 3 to 6 s each on 8 vCPUs (AMD EPYC, Intel Xeon)."]}